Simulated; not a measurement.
{"formula": "Y2Zn5Ga3", "space_group": "P-4m2", "property": "optical response and colour of a metal", "method": {"name": "r²SCAN", "program": "dft", "known_error": "In our tests on 21 metals, its reflectance near 633 nm missed the measured one by 4 percentage points in the median, but by 19 to 28 in copper, TiN and AuAl₂, and in an earlier test by 38 in VN."}, "notes": ["The spectrum is that of independent particles, without local fields or spin–orbit coupling. The free electrons' damping isn't calculated, but taken as 0.1 eV. The transitions between bands are smeared by 0.1 eV, and their lifetimes, which would smooth peaks and dips, are left out.", "A reflectance is a flat surface's at normal incidence, and the colour is that of its mirror reflection in daylight. They and ε are means over polarisations. The film is free-standing and has that mean ε, and the sunlight is AM1.5G. The sphere is far smaller than the wavelength, and a value for a range is a mean over photon energy. The dip is the lowest clear local minimum from 390 to 750 nm, and its place is only rough.", "The lowest plasmon is taken as the first energy at which ε₁ rises through zero with an ε₂ under 2, or under 5 if that zero is sharp. The strongest peak of energy loss can lie far higher. Over 8 eV ε₁ often grazes zero, so the plasmon can be many eV wide, and another zero could have counted. Its energy hasn't been tested against measurement."], "values": {"unscreened_plasma_energy_of_free_electrons_eV": 5.22, "least_unscreened_plasma_energy_over_polarisations_eV": 5.05, "polarisation_of_plasmon_and_onset": "none, as they are those of the mean ε", "lowest_plasmon_eV": 13.65, "interband_onset_eV": null, "reflectance_percent": {"450 nm": 55, "550 nm": 56, "633 nm": 57, "650 nm": 58}, "permittivity_at_633_nm": {"ε1": -2.1, "ε2": 22}, "dip_in_reflectance": {"wavelength_nm": 400, "reflectance_percent": 54}, "interband_ε2": {"0.5 eV": 41, "0.75 eV": 30, "1 eV": 21, "1.25 eV": 28, "1.5 eV": 25, "2 eV": 21, "3 eV": 17, "5 eV": 7.9}, "plasmonic_quality_−ε1/ε2_at_633_nm": 0.1, "colour_CIELAB": {"L*": 80, "a*": 0, "b*": 1, "C*": 1}, "sunlight_absorbed_by_an_opaque_piece_percent": 39, "daylight_through_a_10_nm_film_percent": 20, "width_of_hyperbolic_range_eV": 0.0, "absorption_of_a_small_sphere_in_water_um2_per_um3": {"400 to 700 nm": 13, "700 to 1350 nm": 5.2}, "mean_interband_ε2_from_800_to_2500_nm": 28}, "structure": {"cell": {"a": 4.102, "c": 10.644}, "sites": [["Y", "2g", 0, 0.5, 0.2465], ["Zn", "1a", 0, 0, 0], ["Zn", "1b", 0.5, 0.5, 0], ["Zn", "1c", 0.5, 0.5, 0.5], ["Zn", "2g", 0, 0.5, 0.8686], ["Ga", "1d", 0, 0, 0.5], ["Ga", "2g", 0, 0.5, 0.6441]], "relaxed_in": "r²SCAN", "starting_structure": "a calculated one from the Alexandria database"}, "ground_state": {"method": "r²SCAN", "program": "dft", "energy_above_hull_meV_per_atom": 42, "magnetic_order": "none"}, "notes_on_the_results": {"notes": ["The free electrons' plasma energy is 5.22 eV (5.3 across c and 5.0 along c). The mean ε₁ first rises through zero at 1.61 eV, but with an ε₂ of 25 that is too damped to count as a plasmon. The lowest zero that is sharp, or has little loss, is the plasmon at 13.65 eV.", "The mean ε₂ of the transitions between bands is already over 1 at 0.3 eV, the lowest energy that is looked at, so no onset is given. A clear window, in which it stays under 1 just above the plasmon, is looked for only where the plasmon lies under 5 eV.", "The absorption of a small sphere of it in water has no strong, clear peak between 0.5 and 5 eV, but rises to 61 μm² per μm³ by 5 eV. The sphere's plasmon needs ε₁ near −3.5 and a small ε₂.", "From 1.51 eV to 1.79 eV, ε₁ is negative for one polarisation and positive for another, and that is the widest of several such stretches. But to count as hyperbolic it has to be larger in size than ε₂ in both, and no such range is 0.05 eV wide. Within that stretch it comes nearest at 1.64 eV, where ε is 3.6 + 26i across c and −6.6 + 24i along c.", "The remaining notes are on the crystal's structure and ground state.", "Another structure of this formula, one from Alexandria in space group Ibam, lies 36 meV per atom below the crystal."]}, "run_times": {"this_property": ["r²SCAN single point with independent-particle optics (10 atoms, 324 k-points, 162-point k-mesh for the optics, 125 bands, k·p interpolation between the k-points): 2.2 min on 4 vCPUs (Intel Xeon)."]}}